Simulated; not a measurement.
{"series": "Loss of py from Cu(py)Z as a neutral molecule, in the gas", "what_changes": "the ligand Z, which stays", "about": "These values are gathered from the members' own records, and the series may have further members that aren't given here. A pair of members is compared in the methods that have both. The methods disagree on it if two put it in opposite orders, each by more than any stated margin, and it's otherwise too close to tell if one is within that margin. Signs are counted likewise. A percentage is null where the mean size is within the margin. Agreement between methods doesn't show that they're right.", "quantities": [{"quantity": "the reaction's enthalpy at 298 K, in kJ/mol", "methods_and_checks": ["Single points, in Gaussian bases, on PBE0-D3(BJ) structures, with shared vibrational and spin–orbit terms. CCSD(T) is in a triple-zeta basis, with MP2's correction to quadruple zeta. A member may never have been made. The check that follows covers only the members that are marked as within it. On 25 measured binding enthalpies of neutral ligands (mostly CO on transition metals, and amines and ethers on group 13), ωB97M-V is off by a mean of 13 kJ/mol (12%), and misses the marks that were set beforehand."], "members": [{"member": "CuCp(py) (Z = Cp)", "note": "It's within the check. ωB97M-V's reaction energy is 29 kJ/mol below CCSD(T)'s 183 (both electronic), so the main value is unsure.", "ωB97M-V": 147.7, "PBE0-D3(BJ)": 159.5, "r²SCAN-D4": 191.5, "ωB97M(2)": 179.3, "CCSD(T)": 176.4}, {"member": "CuCl(py) (Z = Cl)", "note": "It's within the check. ωB97M-V's reaction energy is 29 kJ/mol below CCSD(T)'s 212 (both electronic), so the main value is unsure.", "ωB97M-V": 176.7, "PBE0-D3(BJ)": 185.3, "r²SCAN-D4": 212.6, "ωB97M(2)": 208.0, "CCSD(T)": 206.1}, {"member": "Cu(acac)(py) (Z = acac, acetylacetonato)", "note": "It's within the check.", "ωB97M-V": 124.9, "PBE0-D3(BJ)": 130.6, "r²SCAN-D4": 148.7, "ωB97M(2)": 142.3, "CCSD(T)": 137.9}, {"member": "Cu(hfac)(py) (Z = hfac, hexafluoroacetylacetonato)", "note": "It's within the check.", "ωB97M-V": 148.2, "PBE0-D3(BJ)": 153.8, "r²SCAN-D4": 172.1, "ωB97M(2)": 166.9, "CCSD(T)": 161.6}, {"member": "Cu(nacnac)(py) (Z = nacnac, N,N'-dimethyl-2,4-pentanediiminato)", "note": "It's within the check.", "ωB97M-V": 83.2, "PBE0-D3(BJ)": 93.6, "r²SCAN-D4": 116.9, "ωB97M(2)": 100.7, "CCSD(T)": 91.2}], "agreement": {"margin": 4.0, "all methods": {"on_each_member's_sign": {"agree": 5, "disagree": 0}, "on_each_pair's_order": {"agree": 9, "disagree": 0, "too_close_to_tell": 1}}, "PBE0-D3(BJ) against ωB97M-V": {"on_each_member's_sign": {"agree": 5, "disagree": 0}, "on_each_pair's_order": {"agree": 9, "disagree": 0, "too_close_to_tell": 1}, "mean_difference": 8.42, "mean_absolute_difference_as_percent_of_the_mean_size": 6.2, "mean_absolute_difference_in_changes_between_members_as_percent_of_their_mean_size": 8.1}, "r²SCAN-D4 against ωB97M-V": {"on_each_member's_sign": {"agree": 5, "disagree": 0}, "on_each_pair's_order": {"agree": 9, "disagree": 0, "too_close_to_tell": 1}, "mean_difference": 32.2, "mean_absolute_difference_as_percent_of_the_mean_size": 23.7, "mean_absolute_difference_in_changes_between_members_as_percent_of_their_mean_size": 24.7}, "ωB97M(2) against ωB97M-V": {"on_each_member's_sign": {"agree": 5, "disagree": 0}, "on_each_pair's_order": {"agree": 9, "disagree": 0, "too_close_to_tell": 1}, "mean_difference": 23.3, "mean_absolute_difference_as_percent_of_the_mean_size": 17.1, "mean_absolute_difference_in_changes_between_members_as_percent_of_their_mean_size": 20.1}, "CCSD(T) against ωB97M-V": {"on_each_member's_sign": {"agree": 5, "disagree": 0}, "on_each_pair's_order": {"agree": 9, "disagree": 0, "too_close_to_tell": 1}, "mean_difference": 18.5, "mean_absolute_difference_as_percent_of_the_mean_size": 13.6, "mean_absolute_difference_in_changes_between_members_as_percent_of_their_mean_size": 27.8}}}, {"quantity": "the length of the bond that breaks, in Å", "methods_and_checks": ["Relaxed in PBE0-D3(BJ), in the DFT code. On 33 measured gas-phase bond lengths, PBE0-D3(BJ) is off by a mean of 0.009 Å (0.5%), and passes the marks that were set beforehand."], "members": [{"member": "CuCp(py) (Z = Cp)", "PBE0-D3(BJ)": 1.887}, {"member": "CuCl(py) (Z = Cl)", "PBE0-D3(BJ)": 1.881}, {"member": "Cu(acac)(py) (Z = acac, acetylacetonato)", "PBE0-D3(BJ)": 1.891}, {"member": "Cu(hfac)(py) (Z = hfac, hexafluoroacetylacetonato)", "PBE0-D3(BJ)": 1.888}, {"member": "Cu(nacnac)(py) (Z = nacnac, N,N'-dimethyl-2,4-pentanediiminato)", "PBE0-D3(BJ)": 1.91}]}]}